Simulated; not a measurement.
{"formula": "MgSiAsP", "space_group": "I2_12_12_1", "property": "piezoelectric response", "method": {"name": "r²SCAN, from the Berry phases and stresses of strained cells, the Born charges and the vibrations at Γ, at 0 K", "program": "dft", "known_error": "In our tests of r²SCAN on three crystals like wurtzite, d₃₃ was 2 to 20% from the measured one, and a soft crystal's coefficients, or those whose electrons' and atoms' parts largely cancel, can be much further off."}, "notes": ["The coefficients are the independent ones of one domain, in Voigt's notation, with x along a and y in the plane of a and b. e is for a held strain, and d for a free crystal. Both change sign in the inverted crystal.", "The remaining notes are on the crystal's structure and ground state.", "The gap in r²SCAN is typically 20 to 30% too narrow, by our tests."], "caution": "Some of these results are doubtful; see the notes after them.", "structure": {"cell": {"a": 5.78, "b": 5.853, "c": 10.44}, "sites": [["Mg", "4c", 0, 0.25, 0.1172], ["Si", "4c", 0, 0.25, 0.621], ["As", "4a", 0.2838, 0, 0.25], ["P", "4b", 0.25, 0.5452, 0]], "relaxed_in": "r²SCAN", "starting_structure": "a calculated one, made by putting other elements into a structure from the Materials Project or the Crystallography Open Database and relaxing it with the learned potential PET-OMat"}, "values": {"largest_longitudinal_e_C_per_m2": 0.19, "largest_longitudinal_d_pC_per_N": 2.1, "largest_shear_d_pC_per_N": 6.2, "size_of_hydrostatic_d_pC_per_N": 0.0, "largest_longitudinal_g_mV_m_per_N": 22.3, "largest_thickness_coupling_k2_percent": 0.3, "largest_shear_thickness_coupling_k2_percent": 0.8, "largest_clamped_film_e31f_C_per_m2": 0.25, "largest_harvesting_figure_GPa": 0.65, "e_C_per_m2": {"e14": -0.12, "e25": -0.12, "e36": -0.25}, "d_pC_per_N": {"d14": -2.3, "d25": -2.3, "d36": -6.2}, "elastic_constants_GPa": {"C11": 116, "C12": 49.4, "C13": 59.8, "C22": 119, "C23": 59.8, "C33": 82.4, "C44": 51.4, "C55": 52.0, "C66": 40.0}}, "ground_state": {"method": "r²SCAN", "program": "dft", "energy_above_hull_meV_per_atom": 5, "magnetic_order": "none"}, "notes_on_the_results": {"notes": ["The longitudinal e is largest in size along (x, y, z) = (0.58, 0.58, 0.58), at −0.19 C/m². Of that, +0.58 comes from the electrons with the atoms held, and −0.77 from the atoms' shifts.", "A plate's most nearly longitudinal thickness vibration has a coupling k² of up to 0.3%, with the plate's normal along (x, y, z) = (0.57, 0.57, 0.59). Along it, the static permittivity with the cell held is 10.5, and the stiffness against stretching is 136 GPa. A shear thickness vibration's k² is up to 0.8%, with the normal along (x, y, z) = (0.00, 0.73, 0.68). Its motion is along (x, y, z) = (1.00, 0.00, 0.00), with an e of 0.18 C/m² in size and a stiffness at zero field of 45.5 GPa. The static permittivity along that normal is 10.5.", "In a film that its substrate holds in the plane, the transverse coefficient e₃₁,f, which is the charge on its faces for a stretch in the plane, is up to 0.25 C/m² in size, with the film's normal along c. With that normal, e₃₁,f is −0.25 C/m² for a stretch along (x, y, z) = (0.71, 0.71, 0.00), against +0.25 for one across that. Of the −0.25, +0.52 comes from the electrons with the atoms held, and −0.77 from the atoms' shifts. The harvesting figure e₃₁,f²/ε is up to 0.65 GPa, with the normal along c, where the film's relative permittivity is 10.7.", "In size, the largest longitudinal d is 2.1 pC/N, along (x, y, z) = (0.58, 0.58, 0.58). The largest voltage coefficient g of a plate with electrodes on its faces, which is d over the free crystal's permittivity, both along its normal, is 22.3 mV m/N, along (x, y, z) = (0.58, 0.58, 0.57). The largest shear coefficient of any cut is 6.2 pC/N in size, with the field along c, and the shear in the plane normal to the field. The crystal isn't polar, so an equal pressure on all sides gives no polarisation.", "The electrons' and the atoms' parts largely cancel, so e and the figures that follow from it are rough."]}, "run_times": {"this_property": ["r²SCAN DFPT Γ-point phonons, permittivity and Born charges with their ground state (8 atoms, 96 k-points, further k-points of its own for the field's response): 31 s on 16 vCPUs (AMD EPYC).", "r²SCAN single point with Berry-phase polarisation, 7 runs (8 atoms, 6×6×6 k-mesh): 15 to 30 s each on 4 vCPUs (AMD EPYC), summing to 2.6 min.", "Together these used 19 vCPU-minutes."]}}